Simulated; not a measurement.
{"formula": "LaRhIrGa2", "space_group": "I-4m2", "property": "relaxed structure and formation energy", "method": {"name": "r²SCAN", "program": "dft", "known_error": "On alloys and other crystals with few anions or none in our tests, it missed measured formation enthalpies by 0.05 eV per atom and volumes by 1.5% on average. Its competing phases and elements may have used any of our builds. Put on one zero, their energies agreed within 0.13 meV per atom in nine of ten, but about one magnetic run in fifty ended in another state."}, "notes": ["A learned potential took the relaxation's first steps, and DFT finished it. No distortion of lower symmetry was looked for, except any that an order of spins or orbitals brings, so the crystal may be unstable against one.", "The values with spin–orbit coupling rest on a further run, with no atom moved. All the others leave it out.", "The hull is built from a list of measured and predicted phases of these elements, in the same method. Most of those were relaxed by a learned potential and then loosely by DFT, which in a few left the potential's cell as it was.", "In our tests the cohesive energies of 22 transition metals missed by 0.4 eV per atom on average, and a compound carries its elements' errors in proportion.", "The states at the Fermi level are averaged over about 0.1 eV.", "The formation energy is relative to double hcp La, fcc Rh, fcc Ir and α-Ga.", "Our list of phases has no other structure of this formula, so none was compared."], "structure": {"cell": {"a": 4.311, "c": 10.13}, "sites": [["La", "2a", 0, 0, 0], ["Rh", "2c", 0, 0.5, 0.25], ["Ir", "2d", 0, 0.5, 0.75], ["Ga", "4e", 0, 0, 0.3689]], "relaxed_in": "r²SCAN", "before_relaxation": {"source": "a calculated one from the Alexandria database", "space_group": "I-4m2", "cell": {"a": 4.329, "c": 10.201}, "sites": [["La", "2a", 0, 0, 0], ["Rh", "2c", 0, 0.5, 0.25], ["Ir", "2d", 0, 0.5, 0.75], ["Ga", "4e", 0, 0, 0.3711]]}}, "values": {"formation_energy_eV_per_atom": -0.864, "energy_above_hull_meV_per_atom": 0, "cohesive_energy_eV_per_atom": 5.3, "band_gap_eV": 0.0, "states_at_fermi_level_per_eV_per_atom": 0.42, "unenhanced_sommerfeld_coefficient_mJ_per_K2_per_mol_of_atoms": 1.0, "density_g_per_cm3": 10.12, "volume_Å3_per_atom": 18.83, "magnetic_order": "none", "formation_energy_with_spin_orbit_eV_per_atom": -0.858, "band_gap_with_spin_orbit_eV": 0.0, "states_at_fermi_level_with_spin_orbit_per_eV_per_atom": 0.41, "dimensions_of_bonding": 3, "is_polar": false, "nearest_neighbours_Å": {"Ir–Ga": 2.47, "Rh–Ga": 2.47, "La–Ga": 3.32}, "neighbours": {"La": "8 Ga at 3.32 Å, 4 Rh at 3.33 Å and 4 Ir at 3.33 Å", "Rh": "4 Ga at 2.47 Å, 4 Ir at 3.05 Å and 4 La at 3.33 Å [distorted cuboctahedron]", "Ir": "4 Ga at 2.47 Å, 4 Rh at 3.05 Å and 4 La at 3.33 Å [distorted cuboctahedron]", "Ga": "2 Rh at 2.47 Å, 2 Ir at 2.47 Å, 1 Ga at 2.66 Å and 4 La at 3.32 Å"}, "lowest_mixture_of_other_formulas": [{"formula": "La2Rh3IrGa4", "space_group": "P-4m2", "share_of_atoms": 0.667, "formation_energy_eV_per_atom": -0.882, "structure_is_by_analogy": true}, {"formula": "LaIr2Ga2", "space_group": "P4/nmm", "share_of_atoms": 0.333, "formation_energy_eV_per_atom": -0.823, "structure_is_from": "OQMD"}], "energy_above_that_mixture_meV_per_atom": -2}, "notes_on_the_results": {"notes": ["The relaxed crystal is itself among the listed phases, one from OQMD.", "No lower state came from starting with parallel or opposed spins."]}, "run_times": {"relaxation_and_ground_state": ["The learned potential PET-MAD, first guess at the structure, which DFT may not use (5 atoms): 16 s on 4 vCPUs (AMD EPYC).", "r²SCAN single point, 11 runs: from 7 s (5 atoms, 432 k-points, light settings) to 31 s (10 atoms, 216 k-points, spin-polarised, light settings) on 4 vCPUs (AMD EPYC), summing to 2.5 min.", "r²SCAN single point (10 atoms, 256 k-points, spin-polarised, light settings): 20 s on 16 vCPUs (AMD EPYC).", "r²SCAN relaxation (5 atoms, 400 k-points, 6 steps): 15 s on 4 vCPUs (AMD EPYC).", "r²SCAN single point with band energies (5 atoms, 512 k-points, bands at 199 k-points): 22 s on 4 vCPUs (AMD EPYC).", "r²SCAN single point with density of states (5 atoms, 243 k-points, 1,944-point k-mesh for the density of states): 19 s on 4 vCPUs (AMD EPYC).", "r²SCAN+SOC single point with density of states (5 atoms, 243 k-points, 1,944-point k-mesh for the density of states): 17 s on 16 vCPUs (AMD EPYC).", "Together these used 24 vCPU-minutes."]}}